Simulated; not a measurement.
{"material": "Pnma HfSi(210) on Fm-3m HfC(100)", "family": "joints between two conductors", "design": {"substrate": "HfC", "film": "HfSi", "fit": 1}, "method": "One abrupt interface between two stoichiometric slabs in vacuum, at 0 K, with the film strained to the substrate. Indices are on the axes of each space group's standard setting. Each crystal was relaxed beforehand in r²SCAN+rVV10 in VASP. The learned potential PET-MAD ranked its faces and endings, and with D3 chose the arrangement, and but for magnetic metals and some other magnets set the film's thinning and inner displacements and each slab's far face, which DFT holds as they are. r²SCAN+rVV10 in our DFT code (PAW, 480 eV, dipole correction) relaxed up to 6 Å on each side of the interface, and the same atoms of each slab alone, for up to three pairs of endings. The values are those of the pair with the highest work of separation less the cost of its two cuts, which is the potential's less what the bare slabs gain in DFT.", "check_against_measurements": {"summary": "The works were compared with published values for 30 pairs. The 6 pairs of solid elements, whose values rest on estimated surface energies, were 0.27 J/m² off (root mean square), but the 24 of a metal on a carbide, nitride or boride, mostly measured as liquid drops and then raised by 28% (the median by which the solid metals' calculated surface energies exceed their liquids' measured surface tensions), were 1.3 J/m² too high on average, and their differences hardly beat predicting none (1.15 against 1.26 J/m²). The work functions of 41 faces, nearly all of elements, were 0.31 eV off, and 0.11 eV too low on average. Works between other compounds, and the distance, are unchecked. About a fifth of the library was added after this comparison: most of its magnets, ordered alloys and semimetals, every crystal of over 24 atoms, and those with Pr, Nd or a noble gas.", "properties": {"work of separation": {"bar": "missed, with an error in a change of 1.18 J/m², against a bar of 0.45 and 1.44 for predicting no change", "least_change_taken_as_resolved": "1.45 J/m²"}, "contact potential": {"bar": "missed, with an error in a change of 0.41 eV, against a bar of 0.30 and 0.82 for predicting no change", "least_change_taken_as_resolved": "0.45 eV"}}}, "warnings": ["Nothing tests how far the two crystals would react in time, or whether this interface could be grown. Other faces, endings or oxygen contents can give very different values."], "caution": "Some of these results are doubtful; see the notes after them.", "substrate": {"formula": "HfC", "space_group": "Fm-3m", "lattice_lengths_A": [4.632, 4.632, 4.632], "face": "(100)", "cells_in_the_ending": 1, "outer_planes_before_relaxing": "HfC, HfC at 2.3 Å", "on_the_relaxed_bare_face": "each element's outermost atom lies at a depth of 0.0 Å for C and 0.1 Å for Hf", "bare_work_function_eV": 4.22}, "film": {"formula": "HfSi", "space_group": "Pnma", "lattice_lengths_A": [6.853, 3.761, 5.218], "face": "(210)", "cells_in_the_ending": 1, "outer_planes_before_relaxing": "Hf₂Si₂, Hf₂Si₂ at 0.8 Å, Hf₂Si₂ at 2.6 Å", "on_the_relaxed_bare_face": "each element's outermost atom lies at a depth of 0.0 Å for Si and 0.4 Å for Hf", "note": "The lattice lengths are the unstrained crystal's, and the bare levels the strained film's.", "bare_work_function_eV": 4.19}, "fit": "2 cells of HfSi(210) on 10 of HfC(100), with [001] along [01-2], in 107.3 Å² and 180 atoms; the film is strained by +1.8% and −0.8% in the plane and +0.1% along its normal", "values": {"work_of_separation_J_per_m2": 1.99, "shortest_distance_across_A": 1.93, "contact_potential_eV": -0.03}, "standard_errors": {}, "definitions": {"work_of_separation_J_per_m2": "The energy to part the interface into two relaxed slabs, with the film still strained.", "shortest_distance_across_A": "The shortest distance between an atom of the substrate and one of the film.", "contact_potential_eV": "The film's work function less the substrate's, on the bare faces that join."}, "search": ["the learned potential PET-MAD, with D3's dispersion, relaxed 32 placings, and has a work of separation of 2.42 J/m² for this one", "HfC ends, before relaxing and in one cell of its face, in HfC, HfC at 2.3 Å", "HfSi ends, before relaxing and in one cell of its face, in Hf₂Si₂, Hf₂Si₂ at 0.8 Å, Hf₂Si₂ at 2.6 Å"], "other_endings": [], "bonding": "shortest distance across 1.93 Å (Si–C, the film's atom first); contacts within 1.17 times their covalent radii and 0.7 Å of both atoms' shortest: Si–C 3.7 per nm² at 1.93–2.14 Å, Hf–C 6.5 per nm² at 2.33–2.86 Å, Si–Hf 5.6 per nm² at 2.64–3.10 Å, Hf–Hf 7.5 per nm² at 2.88–3.34 Å", "structure": {"cell_A": [[3.275, 9.826, 0.0], [-9.826, 3.275, 0.0], [0.0, 0.0, 35.84]], "symbols": "Hf C Hf C Hf C Hf C Hf C Hf C Hf C Hf C Hf C Hf C Hf C Hf C Hf C Hf C Hf C Hf C Hf C Hf C Hf C Hf C Hf C Hf C Hf C Hf C Hf C Hf C Hf C Hf C Hf C Hf C Hf C Hf C Hf C Hf C Hf C Hf C Hf C Hf C Hf C Hf C Hf C Hf C Hf C Hf C Hf C Hf C Hf C Hf C Hf C Hf C Si Si Hf Hf Hf Hf Si Si Si Si Hf Hf Hf Hf Si Si Si Si Hf Hf Hf Hf Si Si Si Si Hf Hf Hf Hf Si Si Si Si Hf Hf Hf Hf Si Si Si Si Hf Hf Hf Hf Si Si Si Si Hf Hf Hf Hf Si Si Si Si Hf Hf Hf Hf Si Si Si Si Hf Hf Hf Hf Si Si Si Si Hf Hf Hf Hf Si Si", "substrate_atoms": 100, "positions_from_the_learned_potential_A": [[-6.55, 3.28, 6.77], [-4.91, 4.91, 6.69], [-4.91, 4.91, 9.02], [-6.55, 3.27, 8.97], [-6.55, 3.28, 11.3], [-4.91, 4.91, 11.3], [-4.91, 4.92, 13.61], [-6.55, 3.28, 13.68], [-6.54, 3.22, 15.88], [-4.83, 4.91, 16.01], [-6.55, 6.55, 6.77], [-4.91, 8.19, 6.69], [-4.91, 8.19, 9.02], [-6.55, 6.55, 8.97], [-6.55, 6.55, 11.3], [-4.91, 8.19, 11.3], [-4.92, 8.16, 13.58], [-6.54, 6.52, 13.62], [-6.53, 6.51, 15.86], [-4.93, 8.19, 15.99], [-6.55, 9.83, 6.77], [-4.91, 11.46, 6.69], [-4.91, 11.46, 9.02], [-6.55, 9.82, 8.97], [-6.55, 9.83, 11.3], [-4.91, 11.46, 11.3], [-4.94, 11.49, 13.58], [-6.55, 9.82, 13.58], [-6.54, 9.77, 15.74], [-4.93, 11.45, 15.84], [-3.28, 3.28, 6.77], [-1.64, 4.91, 6.69], [-1.64, 4.91, 9.02], [-3.28, 3.27, 8.97], [-3.28, 3.28, 11.3], [-1.64, 4.91, 11.3], [-1.65, 4.92, 13.6], [-3.26, 3.26, 13.64], [-3.36, 3.27, 15.83], [-1.59, 4.98, 16.0], [-3.28, 6.55, 6.77], [-1.64, 8.19, 6.69], [-1.64, 8.19, 9.02], [-3.28, 6.55, 8.97], [-3.28, 6.55, 11.3], [-1.64, 8.19, 11.3], [-1.61, 8.19, 13.56], [-3.26, 6.56, 13.64], [-3.2, 6.62, 15.86], [-1.57, 8.25, 15.99], [-3.28, 9.83, 6.77], [-1.64, 11.46, 6.69], [-4.91, 1.64, 9.02], [-3.28, 9.82, 8.97], [-3.28, 9.83, 11.3], [-4.91, 1.64, 11.3], [-1.64, 11.46, 13.59], [-3.29, 9.82, 13.58], [-3.32, 9.8, 15.71], [-1.69, 11.39, 15.98], [3.27, 9.83, 6.77], [-8.19, 4.91, 6.69], [-8.19, 4.91, 9.02], [3.27, 9.82, 8.97], [0.0, 0.0, 11.3], [-8.19, 4.91, 11.3], [-8.21, 4.9, 13.64], [-0.03, 0.02, 13.69], [-6.52, 13.07, 16.02], [-8.26, 4.92, 16.06], [-0.0, 3.28, 6.77], [1.64, 4.91, 6.69], [-8.19, 8.19, 9.02], [-0.0, 3.27, 8.97], [-0.0, 3.28, 11.3], [-8.19, 8.19, 11.3], [-8.18, 8.18, 13.55], [-0.03, 3.26, 13.62], [-0.01, 3.38, 15.8], [-8.18, 8.16, 15.77], [-0.0, 6.55, 6.77], [1.64, 8.19, 6.69], [1.64, 8.19, 9.02], [-0.0, 6.55, 8.97], [-0.0, 6.55, 11.3], [1.64, 8.19, 11.3], [1.66, 8.21, 13.61], [0.01, 6.56, 13.59], [0.03, 6.55, 15.78], [1.7, 8.13, 16.0], [-0.0, 9.83, 6.77], [-1.64, 1.63, 6.69], [-1.64, 1.64, 9.02], [-0.0, 9.82, 8.97], [-0.0, 9.83, 11.3], [-1.64, 1.64, 11.3], [-1.63, 1.64, 13.5], [0.02, 9.84, 13.64], [-0.01, 9.84, 15.86], [-1.66, 1.74, 16.76], [2.8, 9.85, 29.15], [-5.03, 2.7, 29.15], [-7.54, 3.65, 28.76], [0.23, 10.58, 28.76], [1.39, 7.5, 28.28], [-3.12, 10.33, 28.28], [-5.74, 11.19, 28.41], [-1.22, 8.38, 28.41], [-4.39, 12.16, 26.49], [-2.36, 1.88, 26.48], [-4.95, 2.77, 26.36], [2.84, 9.73, 26.36], [-5.85, 9.88, 25.84], [-0.52, 9.5, 25.84], [-3.14, 10.27, 25.65], [1.41, 7.56, 25.65], [-1.78, 11.32, 23.97], [0.26, 0.98, 23.98], [-2.33, 1.9, 23.81], [-4.38, 12.13, 23.81], [-3.21, 9.02, 23.3], [2.12, 8.62, 23.31], [-0.48, 9.41, 23.15], [-5.8, 9.94, 23.14], [0.87, 10.46, 21.46], [-6.94, 3.36, 21.52], [0.3, 1.05, 21.3], [-1.75, 11.25, 21.28], [-0.63, 8.15, 20.71], [-5.11, 11.02, 20.7], [2.1, 8.57, 20.64], [-3.21, 9.07, 20.57], [-6.32, 12.82, 18.92], [-4.28, 2.61, 18.93], [-6.92, 3.5, 18.98], [0.9, 10.42, 18.79], [1.87, 7.49, 18.23], [-2.37, 10.34, 18.35], [-4.94, 11.12, 17.74], [-0.73, 8.19, 17.89], [1.17, 4.93, 29.15], [-3.4, 7.61, 29.15], [-5.9, 8.56, 28.76], [-1.4, 5.67, 28.76], [-0.25, 2.59, 28.28], [-4.76, 5.42, 28.28], [-7.38, 6.28, 28.41], [-2.85, 3.47, 28.41], [-6.03, 7.25, 26.49], [-0.72, 6.79, 26.48], [-3.31, 7.68, 26.36], [1.2, 4.81, 26.36], [-7.49, 4.97, 25.84], [-2.15, 4.59, 25.84], [-4.77, 5.36, 25.65], [-0.22, 2.64, 25.65], [-3.42, 6.41, 23.97], [1.9, 5.89, 23.98], [-0.69, 6.81, 23.81], [-6.02, 7.22, 23.81], [-4.85, 4.1, 23.3], [0.49, 3.7, 23.31], [-2.12, 4.5, 23.15], [-7.44, 5.03, 23.14], [-0.76, 5.54, 21.39], [-5.34, 8.33, 21.34], [1.93, 5.98, 21.26], [-3.37, 6.36, 21.29], [-2.18, 3.22, 20.78], [-6.7, 6.12, 20.95], [0.57, 3.72, 20.57], [-4.78, 4.16, 20.67], [-8.13, 8.12, 17.69], [-2.79, 7.39, 18.82], [-5.23, 8.42, 18.39], [-0.81, 5.45, 18.63], [0.5, 2.25, 18.37], [-4.31, 5.18, 18.25], [-6.75, 6.22, 18.47], [-2.03, 3.17, 18.09]], "relaxed_positions_A": [[-6.55, 3.28, 6.77], [-4.91, 4.91, 6.69], [-4.91, 4.91, 9.02], [-6.55, 3.27, 8.97], [-6.55, 3.28, 11.3], [-4.91, 4.91, 11.3], [-4.92, 4.92, 13.62], [-6.55, 3.28, 13.69], [-6.54, 3.23, 15.93], [-4.82, 4.91, 16.02], [-6.55, 6.55, 6.77], [-4.91, 8.19, 6.69], [-4.91, 8.19, 9.02], [-6.55, 6.55, 8.97], [-6.55, 6.55, 11.3], [-4.91, 8.19, 11.3], [-4.91, 8.16, 13.58], [-6.53, 6.52, 13.63], [-6.54, 6.52, 15.89], [-4.94, 8.2, 16.0], [-6.55, 9.83, 6.77], [-4.91, 11.46, 6.69], [-4.91, 11.46, 9.02], [-6.55, 9.82, 8.97], [-6.55, 9.83, 11.3], [-4.91, 11.46, 11.3], [-4.93, 11.48, 13.6], [-6.55, 9.82, 13.6], [-6.54, 9.78, 15.77], [-4.94, 11.47, 15.88], [-3.28, 3.28, 6.77], [-1.64, 4.91, 6.69], [-1.64, 4.91, 9.02], [-3.28, 3.27, 8.97], [-3.28, 3.28, 11.3], [-1.64, 4.91, 11.3], [-1.65, 4.91, 13.6], [-3.26, 3.26, 13.66], [-3.34, 3.27, 15.86], [-1.57, 5.0, 15.97], [-3.28, 6.55, 6.77], [-1.64, 8.19, 6.69], [-1.64, 8.19, 9.02], [-3.28, 6.55, 8.97], [-3.28, 6.55, 11.3], [-1.64, 8.19, 11.3], [-1.62, 8.19, 13.57], [-3.26, 6.56, 13.66], [-3.21, 6.61, 15.89], [-1.58, 8.26, 16.02], [-3.28, 9.83, 6.77], [-1.64, 11.46, 6.69], [-4.91, 1.64, 9.02], [-3.28, 9.82, 8.97], [-3.28, 9.83, 11.3], [-4.91, 1.64, 11.3], [-1.64, 11.46, 13.6], [-3.28, 9.81, 13.6], [-3.33, 9.81, 15.75], [-1.69, 11.4, 15.96], [3.27, 9.83, 6.77], [-8.19, 4.91, 6.69], [-8.19, 4.91, 9.02], [3.27, 9.82, 8.97], [0.0, 0.0, 11.3], [-8.19, 4.91, 11.3], [-8.21, 4.9, 13.64], [-0.03, 0.02, 13.7], [-6.54, 13.09, 16.03], [-8.27, 4.93, 16.02], [-0.0, 3.28, 6.77], [1.64, 4.91, 6.69], [-8.19, 8.19, 9.02], [-0.0, 3.27, 8.97], [0.0, 3.28, 11.3], [-8.19, 8.19, 11.3], [-8.17, 8.18, 13.57], [-0.03, 3.26, 13.63], [-0.0, 3.37, 15.82], [-8.18, 8.15, 15.8], [-0.0, 6.55, 6.77], [1.64, 8.19, 6.69], [1.64, 8.19, 9.02], [-0.0, 6.55, 8.97], [0.0, 6.55, 11.3], [1.64, 8.19, 11.3], [1.64, 8.22, 13.62], [0.01, 6.57, 13.61], [0.03, 6.54, 15.8], [1.69, 8.12, 16.02], [-0.0, 9.83, 6.77], [-1.64, 1.63, 6.69], [-1.64, 1.64, 9.02], [-0.0, 9.82, 8.97], [0.0, 9.83, 11.3], [-1.64, 1.64, 11.3], [-1.63, 1.64, 13.51], [0.02, 9.84, 13.66], [-0.03, 9.84, 15.91], [-1.68, 1.74, 16.75], [2.73, 9.86, 29.25], [-5.11, 2.71, 29.25], [-7.61, 3.66, 28.85], [0.16, 10.6, 28.85], [1.31, 7.51, 28.38], [-3.2, 10.34, 28.38], [-5.81, 11.2, 28.51], [-1.29, 8.4, 28.51], [-4.47, 12.18, 26.58], [-2.44, 1.89, 26.58], [-5.02, 2.79, 26.46], [2.76, 9.74, 26.46], [-5.93, 9.89, 25.94], [-0.59, 9.51, 25.94], [-3.21, 10.29, 25.75], [1.34, 7.57, 25.74], [-1.86, 11.34, 24.07], [0.19, 0.99, 24.07], [-2.41, 1.91, 23.91], [-4.46, 12.14, 23.91], [-3.28, 9.03, 23.4], [2.05, 8.63, 23.4], [-0.55, 9.43, 23.24], [-5.88, 9.95, 23.24], [0.83, 10.48, 21.55], [-6.99, 3.36, 21.62], [0.25, 1.06, 21.39], [-1.79, 11.25, 21.38], [-0.63, 8.16, 20.82], [-5.14, 11.02, 20.79], [2.08, 8.56, 20.71], [-3.23, 9.07, 20.66], [-6.32, 12.82, 18.98], [-4.3, 2.58, 18.98], [-6.94, 3.47, 19.08], [0.9, 10.41, 18.87], [1.86, 7.5, 18.29], [-2.37, 10.29, 18.43], [-4.92, 11.08, 17.78], [-0.72, 8.19, 17.98], [1.09, 4.95, 29.25], [-3.47, 7.62, 29.25], [-5.97, 8.58, 28.85], [-1.48, 5.69, 28.85], [-0.32, 2.6, 28.38], [-4.84, 5.43, 28.38], [-7.45, 6.29, 28.51], [-2.93, 3.48, 28.51], [-6.1, 7.27, 26.58], [-0.8, 6.81, 26.58], [-3.38, 7.7, 26.46], [1.12, 4.83, 26.46], [-7.56, 4.98, 25.94], [-2.23, 4.6, 25.94], [-4.85, 5.37, 25.75], [-0.3, 2.66, 25.74], [-3.5, 6.43, 24.07], [1.82, 5.91, 24.07], [-0.77, 6.82, 23.91], [-6.09, 7.23, 23.91], [-4.92, 4.12, 23.4], [0.41, 3.72, 23.4], [-2.19, 4.52, 23.24], [-7.51, 5.04, 23.24], [-0.79, 5.55, 21.48], [-5.38, 8.31, 21.43], [1.9, 5.97, 21.36], [-3.41, 6.36, 21.39], [-2.22, 3.22, 20.86], [-6.73, 6.09, 21.02], [0.52, 3.7, 20.66], [-4.79, 4.15, 20.74], [-8.13, 8.11, 17.73], [-2.8, 7.35, 18.88], [-5.21, 8.39, 18.42], [-0.81, 5.42, 18.69], [0.5, 2.25, 18.44], [-4.33, 5.14, 18.29], [-6.76, 6.2, 18.51], [-2.03, 3.18, 18.14]], "largest_force_eV_per_A": 0.03}, "notes_on_the_results": {"warnings": ["The joined cell has rearranged, moving an atom of Si in HfSi by 1.3 Å, and another search could end elsewhere."]}, "run_times": ["structure search with the learned potential PET-MAD and D3 (180 atoms): 250 s on 16 vCPUs (AMD EPYC).", "r²SCAN+rVV10 relaxation of a slab in our DFT code, 3 runs (80 to 180 atoms): 44 to 740 s each on 16 vCPUs (AMD EPYC, Intel Xeon).", "r²SCAN+rVV10 single point of a slab in our DFT code (180 atoms): 330 s on 60 vCPUs (AMD EPYC).", "r²SCAN+rVV10 single point of a slab in our DFT code, 2 runs (80 to 100 atoms): 84 to 118 s each on 16 vCPUs (AMD EPYC, Intel Xeon)."]}